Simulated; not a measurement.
{"defect": "As in place of Ga (an antisite)", "place": "0.6 Å into the GaAs from interface 1, the (001) interface of GaAs under In₀.₅Ga₀.₅P", "stack": "In₀.₅Ga₀.₅P on GaAs(001)", "series": ["As on the Ga site of GaAs in a stack of In₀.₅Ga₀.₅P on GaAs(001), by its depth at interface 1, the (001) interface of GaAs under In₀.₅Ga₀.₅P"], "model": "The clean cell has 192 atoms and is 11.3 × 11.3 Å in the plane. It repeats 18 Å of GaAs and 16 Å of In₀.₅Ga₀.₅P, with no vacuum. The cell is a coherent (001) superlattice of 18 Å of GaAs and 16 Å of In₀.₅Ga₀.₅P, with GaAs's r²SCAN lattice constant in the plane (a = 5.668 Å). The In₀.₅Ga₀.₅P is compressed by 0.2%. An alloy is ordered, so that each site's four neighbours have their sublattice's mean composition, and its band edges differ somewhat from a random one's. Both interfaces have Ga–P bonds. It was built from the ideal lattices, and r²SCAN relaxed its atoms and its period.", "method": "Plane-wave PAW DFT in our DFT code, with waves that fade out about a cutoff of 510 eV and end at 561, the one k-point (¼, ¼, ¼) and 0.01 eV of Gaussian smearing. The meta-GGA r²SCAN and the screened hybrid HSE06 each relaxed all the atoms, at a fixed lattice. The learned potential PET-MAD, which knows no charge, relaxed 46 starts near this site and proposed 16 forms. Rough neutral single points, and then the relaxed states' orbitals, suggested which charges could be stable with the Fermi level between about -0.4 and 1.5 eV on HSE06's scale below. No charge past ±4 was tried, nor past ±2 in a cell that differs from the clean one only by an O atom or an added H. r²SCAN relaxed the likeliest forms, and some that were built by rule, with the charge +2, +1, 0, −1 or −2. In each charge that it held, it also relaxed any new form among the lowest two that another learned potential found from those forms and 32 or more distortions. That search had two rounds, whose starts and forms are counted together, repeats included. The second had more and other distortions, and handed up to twice as many forms to r²SCAN. HSE06 relaxed the lowest of them and further starts, with the charge +2, +1, 0, −1 or −2. Each charge's lowest state was then solved again, in every functional, with a free spin and a search for lower electronic states. A charge counts only if it stays at the defect. Its periodic images are removed by this study's own solution of Komsa and Pasquarello's model, with a Gaussian charge and a fitted dipole between layers of calculated permittivity, lined up at the far atoms. As a check, HSE06 relaxed each state again in a cell of twice the area, without that search. A layer's band edges are calculated apart, in the same functional on a k-mesh, and lined up by the potential at its inner atoms. They are the bulk material's, and lack a thin layer's confinement, though a monolayer's are those of the lone sheet. A crystal's have r²SCAN's shift from spin–orbit coupling, which nothing else has, and a glass's lie in the tails of its bands. No energy has vibrations or temperature.", "known_errors": "Against 10 measured levels of dangling bonds at Si and SiC under SiO₂, HSE06 was 0.58 eV off on average (28% of the gap). That failed our check, as it did no better between like cases than predicting no change. On Si its +1/0 levels were on average 0.31 eV too low (28%), and its 0/−1 levels 0.13 eV too high (12%). On SiC those of a C adatom over a second-layer C, which may not be the measured centre, were 2.01 eV too high (62%). Against 46 measured levels of main-group defects in bulk crystals, placed in the middle of such stacks' channels, HSE06 gave a value for 43, and was 0.13 eV off on average (7% of the gap). That missed our marks, but beat predicting no change between like cases. Against 24 measured levels of transition metals placed likewise, HSE06 was 0.18 eV off on average (13% of the gap). That passed our check. Against 7 measured valence offsets of heterojunctions, HSE06 was 0.12 eV off on average (23% of their size). That missed our marks, but beat predicting no change between like cases. HSE06's isotropic hyperfine couplings were a median of 22% from 9 measured ones. That missed our marks, but beat predicting no change between like cases. A 4×4 k-mesh moved r²SCAN's formation energies of seven defects by up to 0.03 eV (about 1%) in a stack on Si that is 12 Å wide, and a Si vacancy's by 0.18 eV (about 5%) in one of 11 Å. The search for forms had one round unless the method says two, and it can miss a lower one, above all in a glass. After one round, a harder search put some charge over 0.1 eV lower in r²SCAN in 18 of 70 random defects, by 0.55 eV on average (19% of those formation energies) and up to 1.3. After two, a third round did so in 8 of 50 others, by 0.47 eV on average (23% of those formation energies) and up to 1.0. A state with fewer than two unpaired electrons had our DFT code's light search for lower electronic states, and its standard one lowered none of 180 such states. In 139 defects, VASP's r²SCAN levels on the same structures differed by 0.02 eV on average (0.8% of the first layer's HSE06 gap).", "notes": ["At a level outside the gap of GaAs, one of the two charges would in time give its carrier to those bands. It stays at the defect here, since this thin cell's gap is wider or its own atoms hold it."], "conventions": "Edges, levels and orbitals count from each functional's own valence edge of GaAs, where that layer comes nearest to the defect. A formation energy has the Fermi level there, and exchanges atoms with grey As and α-Ga. A solid element has its r²SCAN structure, with rVV10 for As, a dense k-mesh, and no spin unless it's Cr, Mn, Fe, Co or Ni. A hybrid's energy for a metal is a doubtful zero, as the program often warned there of an unstable state, and its search lowered Co and Ni by 0.1 to 0.3 eV an atom. Atoms keep their numbers in the clean stack. The near atoms' places count from the defect's centre, with z across the layers. Each is at its periodic image nearest that, so a bond may cross the cell's edge. An IAO charge is an atom's charge in our DFT code's intrinsic atomic orbitals. A distortion includes any shift of whole layers against each other, which so small a cell can exaggerate.", "the_site_in_the_clean_stack_in_HSE06": {"atoms": [{"atom": "Ga101", "bonds_angstrom": ["P 2.404", "P 2.404", "As 2.459", "As 2.459"], "bond_angles_degrees": [106.9, 106.9, 108.6, 109.8, 109.8, 114.8], "iao_charge": 0.12}]}, "band_edges_eV": {"HSE06": {"GaAs": {"valence": 0.0, "conduction": 1.25}, "In₀.₅Ga₀.₅P": {"valence": -0.35, "conduction": 1.4}}, "HISS": {"GaAs": {"valence": 0.0, "conduction": 1.62}, "In₀.₅Ga₀.₅P": {"valence": -0.38, "conduction": 1.76}}, "TASK": {"GaAs": {"valence": 0.0, "conduction": 1.56}, "In₀.₅Ga₀.₅P": {"valence": -0.33, "conduction": 1.79}}, "r²SCAN": {"GaAs": {"valence": 0.0, "conduction": 0.85}, "In₀.₅Ga₀.₅P": {"valence": -0.31, "conduction": 1.05}}, "G₀W₀ from HSE06, in the bulk crystal, on HSE06's scale, with no like correction to the defect's levels": {"known_error": "G₀W₀'s edges aren't shown to be better than the hybrids'. It has no vertex terms or vibrations, its gap of Si is 1.41 eV, or 26% over the 1.12 measured at room temperature, and a start from r²SCAN made seven crystals' gaps 6 to 15% narrower.", "GaAs": {"valence": -0.58, "conduction": 0.91}, "In₀.₅Ga₀.₅P": {"valence": -0.95, "conduction": 1.04}}}, "lowest held charges as the Fermi level rises through the gap of GaAs": {"HSE06": ["+2", "+1", "0"], "HISS": ["+2", "+1", "0"], "TASK": ["+2", "+1", "0", "−1"], "r²SCAN": ["+1", "0"]}, "charge_transition_levels": [{"charges": "+2/+1", "eV": {"HSE06": 0.23, "HISS": 0.4, "TASK": 0.12, "r²SCAN": -0.04}, "against GaAs": {"in the gap": ["HSE06", "HISS", "TASK"], "under the valence edge": ["r²SCAN"]}, "in_HSE06": {"both_charges_can_be_the_lowest": true, "mass_weighted_distortion_angstrom_root_u": 1.7, "from the edges of GaAs, eV": {"over_valence": 0.23, "under_conduction": 1.02}, "from the edges of In₀.₅Ga₀.₅P, eV": {"over_valence": 0.58, "under_conduction": 1.18}, "at the fixed atoms of charge +2": {"vertical_level_eV": 0.43, "relaxation_energy_eV": 0.21}, "at the fixed atoms of charge +1": {"vertical_level_eV": 0.02, "relaxation_energy_eV": 0.2}, "eV in a cell of twice the area": 0.2}}, {"charges": "+1/0", "eV": {"HSE06": 0.57, "HISS": 0.77, "TASK": 0.49, "r²SCAN": 0.32}, "against GaAs": {"in the gap": ["HSE06", "HISS", "TASK", "r²SCAN"]}, "in_HSE06": {"both_charges_can_be_the_lowest": true, "from the edges of GaAs, eV": {"over_valence": 0.57, "under_conduction": 0.68}, "from the edges of In₀.₅Ga₀.₅P, eV": {"over_valence": 0.92, "under_conduction": 0.84}, "at the fixed atoms of charge +1": {"vertical_level_eV": 0.72, "relaxation_energy_eV": 0.16}, "at the fixed atoms of charge 0": {"vertical_level_eV": 0.42, "relaxation_energy_eV": 0.15}, "eV in a cell of twice the area": 0.53}}, {"charges": "0/−1", "eV": {"HSE06": 1.56, "HISS": 1.75, "TASK": 1.56, "r²SCAN": 1.31}, "against GaAs": {"over the conduction edge": ["HSE06", "HISS", "r²SCAN"], "in the gap": ["TASK"]}, "in_HSE06": {"both_charges_can_be_the_lowest": true, "mass_weighted_distortion_angstrom_root_u": 5.7, "note": "The two charges differ in their bonds, so the distortion and any relaxation energy include that rebonding, which may have a barrier.", "from the edges of GaAs, eV": {"over_valence": 1.56, "under_conduction": -0.31}, "from the edges of In₀.₅Ga₀.₅P, eV": {"over_valence": 1.92, "under_conduction": -0.16}, "at the fixed atoms of charge −1": {"vertical_level_eV": 1.0, "relaxation_energy_eV": 0.56}, "eV in a cell of twice the area": 1.55}}, {"charges": "−1/−2", "eV": {"HSE06": 1.56, "HISS": 1.83, "TASK": 1.58, "r²SCAN": 1.28}, "against GaAs": {"over the conduction edge": ["HSE06", "HISS", "TASK", "r²SCAN"]}, "in_HSE06": {"both_charges_can_be_the_lowest": true, "mass_weighted_distortion_angstrom_root_u": 4.2, "from the edges of GaAs, eV": {"over_valence": 1.56, "under_conduction": -0.32}, "from the edges of In₀.₅Ga₀.₅P, eV": {"over_valence": 1.92, "under_conduction": -0.16}, "at the fixed atoms of charge −2": {"vertical_level_eV": 1.38, "relaxation_energy_eV": 0.19}, "eV in a cell of twice the area": 1.64}}], "U = E(q+1) + E(q−1) − 2E(q), in eV, by q": {"+1": {"HSE06": 0.34, "HISS": 0.37, "TASK": 0.37, "r²SCAN": 0.37}, "0": {"HSE06": 0.99, "HISS": 0.98, "TASK": 1.06, "r²SCAN": 0.99}, "−1": {"HSE06": 0.0, "HISS": 0.09, "TASK": 0.02, "r²SCAN": -0.03}}, "charge_states": [{"charge": "+2", "formation_energy_eV": {"HSE06": 1.8, "HISS": 1.67, "r²SCAN": 2.19}, "in_HSE06": {"net_spin_moment_mu_B": 0, "atoms": [{"atom": "As193", "bonds_angstrom": {"P109": 2.381, "P105": 2.382, "As89": 2.475, "As93": 2.475}, "bond_angles_degrees": [107.4, 107.4, 108.7, 109.9, 110.0, 113.4], "iao_charge": 0.37}], "new_bonds_angstrom": {"As89–As193": 2.47, "As93–As193": 2.48, "P105–As193": 2.38, "P109–As193": 2.38}, "largest_move_of_a_host_atom_angstrom": {"within 5 Å": 0.08, "beyond": 0.04}, "localised_orbitals": [{"eV": 0.4, "spin": "both", "filling": 0.0, "share_on_the_near_atoms": 0.74, "largest_shares": {"As93": 0.13, "As89": 0.13, "As193": 0.12, "P105": 0.12}}], "included_correction_for_periodic_images_eV": 0.12, "near_atoms_angstrom": {"As193": [0.0, 0.0, -0.05], "P109": [1.35, 1.46, 1.25], "P105": [-1.34, -1.47, 1.26], "As89": [-1.43, 1.4, -1.5], "As93": [1.44, -1.41, -1.49], "Ga118": [-0.06, 2.84, 2.73], "In113": [-2.85, 0.04, 2.72], "Ga117": [0.06, -2.84, 2.73], "In115": [2.86, -0.05, 2.72], "Ga98": [-2.85, 2.85, -0.01], "Ga100": [2.86, 2.85, -0.12], "Ga97": [-2.85, -2.85, -0.12], "Ga99": [2.86, -2.86, -0.01], "Ga86": [0.07, 2.86, -2.9], "Ga85": [-0.06, -2.86, -2.9], "Ga81": [-2.85, -0.07, -2.95], "Ga83": [2.86, 0.06, -2.95]}}, "change of HSE06's formation energy in a cell of twice the area, eV": -0.01}, {"charge": "+1", "formation_energy_eV": {"HSE06": 2.02, "HISS": 2.07, "r²SCAN": 2.15}, "in_HSE06": {"net_spin_moment_mu_B": 1, "atoms": [{"atom": "As193", "bonds_angstrom": {"P105": 2.485, "P109": 2.487, "As93": 2.534, "As89": 2.534}, "bond_angles_degrees": [106.7, 106.7, 108.1, 109.9, 110.0, 115.3], "iao_charge": 0.27}], "new_bonds_angstrom": {"As89–As193": 2.53, "As93–As193": 2.53, "P105–As193": 2.48, "P109–As193": 2.49}, "largest_move_of_a_host_atom_angstrom": {"within 5 Å": 0.09, "beyond": 0.03}, "hirshfeld_spins": {"P109": 0.17, "P105": 0.17, "As93": 0.13, "As89": 0.13}, "hyperfine_couplings_MHz": [{"atom": "As193", "isotope": "As-75", "isotropic": 2983.8, "principal_values": [2975.5, 2985.4, 2990.6]}, {"atom": "P109", "isotope": "P-31", "isotropic": 227.1, "principal_values": [157.3, 158.7, 365.3]}, {"atom": "P105", "isotope": "P-31", "isotropic": 223.1, "principal_values": [154.0, 155.4, 359.8]}, {"atom": "As93", "isotope": "As-75", "isotropic": 146.3, "principal_values": [97.3, 97.9, 243.6]}], "localised_orbitals": [{"eV": 0.05, "spin": "up", "filling": 1.0, "share_on_the_near_atoms": 0.75, "largest_shares": {"P109": 0.14, "P105": 0.14, "As193": 0.12, "As89": 0.12}}, {"eV": 0.7, "spin": "down", "filling": 0.0, "share_on_the_near_atoms": 0.73, "largest_shares": {"P109": 0.13, "P105": 0.13, "As93": 0.12, "As89": 0.12}}, {"eV": 1.56, "spin": "up", "filling": 0.0, "share_on_the_near_atoms": 0.62, "largest_shares": {"As193": 0.21, "P105": 0.06, "P109": 0.05, "As93": 0.05}}], "included_correction_for_periodic_images_eV": 0.02, "near_atoms_angstrom": {"As193": [0.0, 0.0, -0.03], "P105": [-1.41, -1.55, 1.3], "P109": [1.41, 1.55, 1.3], "As93": [1.46, -1.44, -1.52], "As89": [-1.46, 1.44, -1.52], "In115": [2.85, -0.02, 2.7], "In113": [-2.85, 0.02, 2.7], "Ga117": [0.02, -2.86, 2.73], "Ga118": [-0.02, 2.86, 2.73], "Ga99": [2.85, -2.85, -0.04], "Ga98": [-2.85, 2.85, -0.04], "Ga97": [-2.87, -2.87, -0.09], "Ga100": [2.87, 2.87, -0.09], "Ga86": [0.04, 2.86, -2.9], "Ga85": [-0.04, -2.86, -2.9], "Ga83": [2.85, 0.04, -2.94], "Ga81": [-2.85, -0.04, -2.94]}}, "change of HSE06's formation energy in a cell of twice the area, eV": -0.04}, {"charge": "0", "formation_energy_eV": {"HSE06": 2.59, "HISS": 2.84, "r²SCAN": 2.48}, "in_HSE06": {"net_spin_moment_mu_B": 0, "atoms": [{"atom": "As193", "bonds_angstrom": {"P105": 2.566, "P109": 2.57, "As89": 2.577, "As93": 2.577}, "bond_angles_degrees": [106.0, 106.0, 107.1, 110.1, 110.2, 117.1], "iao_charge": 0.22}], "new_bonds_angstrom": {"As89–As193": 2.58, "As93–As193": 2.58, "P105–As193": 2.57, "P109–As193": 2.57}, "largest_move_of_a_host_atom_angstrom": {"within 5 Å": 0.19, "beyond": 0.05}, "localised_orbitals": [{"eV": 0.44, "spin": "both", "filling": 1.0, "share_on_the_near_atoms": 0.75, "largest_shares": {"P109": 0.15, "P105": 0.15, "As193": 0.11, "As93": 0.11}}], "included_correction_for_periodic_images_eV": 0.0, "near_atoms_angstrom": {"As193": [0.0, 0.0, 0.0], "P105": [-1.46, -1.63, 1.34], "P109": [1.46, 1.63, 1.34], "As89": [-1.47, 1.46, -1.53], "As93": [1.47, -1.46, -1.53], "In113": [-2.84, -0.01, 2.69], "In115": [2.84, 0.01, 2.69], "Ga117": [-0.01, -2.87, 2.73], "Ga118": [0.01, 2.88, 2.73], "Ga99": [2.84, -2.85, -0.06], "Ga98": [-2.84, 2.85, -0.06], "Ga86": [0.02, 2.86, -2.89], "Ga85": [-0.02, -2.86, -2.89], "Ga97": [-2.88, -2.88, -0.06], "Ga100": [2.88, 2.89, -0.06], "Ga83": [2.85, 0.01, -2.93], "Ga81": [-2.85, -0.01, -2.93]}}, "change of HSE06's formation energy in a cell of twice the area, eV": -0.08, "higher_forms_without_the_electronic_search": {"r²SCAN": [{"eV_higher": 0.4, "net_spin_moment_mu_B": 0, "new_bonds_angstrom": {"As89–As193": 2.46, "As93–As193": 2.47, "P109–As193": 2.35}}, {"eV_higher": 0.49, "net_spin_moment_mu_B": 0, "new_bonds_angstrom": {"As89–As193": 2.46, "P105–As193": 2.41, "P109–As193": 2.38}}]}}, {"charge": "−1", "formation_energy_eV": {"HSE06": 4.16, "HISS": 4.58, "r²SCAN": 3.79}, "in_HSE06": {"net_spin_moment_mu_B": 1, "atoms": [{"atom": "As193", "bonds_angstrom": {"P109": 2.438, "As89": 2.511}, "bond_angles_degrees": [112.9], "iao_charge": 0.09}], "new_bonds_angstrom": {"As89–As193": 2.51, "P109–As193": 2.44}, "largest_move_of_a_host_atom_angstrom": {"within 5 Å": 0.32, "beyond": 0.11}, "hirshfeld_spins": {"As193": 0.38, "As93": 0.15}, "hyperfine_couplings_MHz": [{"atom": "As93", "isotope": "As-75", "isotropic": 1016.7, "principal_values": [981.1, 983.0, 1086.0]}, {"atom": "As193", "isotope": "As-75", "isotropic": 38.1, "principal_values": [-103.2, -101.3, 318.8]}, {"atom": "Ga98", "isotope": "Ga-69", "isotropic": 124.2, "principal_values": [122.0, 122.3, 128.4]}, {"atom": "Ga99", "isotope": "Ga-69", "isotropic": 103.7, "principal_values": [96.2, 98.0, 117.0]}], "localised_orbitals": [{"eV": 0.61, "spin": "up", "filling": 1.0, "share_on_the_near_atoms": 0.77, "largest_shares": {"P105": 0.27, "P109": 0.14, "As89": 0.12, "As193": 0.12}}, {"eV": 0.7, "spin": "down", "filling": 1.0, "share_on_the_near_atoms": 0.76, "largest_shares": {"P105": 0.26, "P109": 0.13, "As89": 0.12, "As193": 0.12}}, {"eV": 1.03, "spin": "up", "filling": 1.0, "share_on_the_near_atoms": 0.66, "largest_shares": {"As193": 0.31, "As93": 0.19}}], "included_correction_for_periodic_images_eV": 0.05, "near_atoms_angstrom": {"As193": [-0.26, 0.34, 0.25], "As93": [1.34, -1.32, -1.38], "P109": [1.47, 1.68, 1.31], "As89": [-1.46, 1.57, -1.58], "P105": [-1.48, -1.77, 1.38], "In113": [-2.79, -0.06, 2.64], "In115": [2.81, 0.0, 2.64], "Ga99": [2.79, -2.8, -0.1], "Ga118": [0.01, 2.89, 2.72], "Ga85": [0.03, -2.8, -2.82], "Ga83": [2.79, -0.04, -2.86], "Ga117": [-0.03, -2.95, 2.73], "Ga81": [-2.82, 0.01, -2.9], "Ga98": [-2.85, 2.87, -0.08], "Ga100": [2.91, 2.9, -0.09], "Ga97": [-2.89, -2.93, -0.04], "Ga86": [0.04, 2.91, -2.94]}}, "change of HSE06's formation energy in a cell of twice the area, eV": -0.09, "higher_forms_without_the_electronic_search": {"HSE06": [{"eV_higher": 0.05, "net_spin_moment_mu_B": 1, "new_bonds_angstrom": {"As89–As193": 2.52, "As93–As193": 2.61, "P109–As193": 2.45}}], "r²SCAN": [{"eV_higher": 0.03, "net_spin_moment_mu_B": 1, "new_bonds_angstrom": {"As89–As193": 2.53, "As93–As193": 2.62, "P109–As193": 2.45}}, {"eV_higher": 0.08, "net_spin_moment_mu_B": 1, "new_bonds_angstrom": {"As89–As193": 2.5, "As93–As193": 2.56, "P109–As193": 2.41}}]}}, {"charge": "−2", "formation_energy_eV": {"HSE06": 5.72, "HISS": 6.42, "r²SCAN": 5.07}, "in_HSE06": {"net_spin_moment_mu_B": 0, "atoms": [{"atom": "As193", "bonds_angstrom": {"P109": 2.423, "As89": 2.495}, "bond_angles_degrees": [111.9], "iao_charge": -0.07}], "new_bonds_angstrom": {"As89–As193": 2.49, "P109–As193": 2.42}, "largest_move_of_a_host_atom_angstrom": {"within 5 Å": 0.41, "beyond": 0.11}, "localised_orbitals": [{"eV": 0.79, "spin": "both", "filling": 1.0, "share_on_the_near_atoms": 0.76, "largest_shares": {"P105": 0.23, "As193": 0.16, "As89": 0.1, "P109": 0.09}}, {"eV": 1.37, "spin": "both", "filling": 1.0, "share_on_the_near_atoms": 0.66, "largest_shares": {"As193": 0.28, "P105": 0.09, "As93": 0.08, "P109": 0.05}}], "included_correction_for_periodic_images_eV": 0.17, "near_atoms_angstrom": {"As193": [-0.47, 0.45, 0.44], "As93": [1.3, -1.29, -1.35], "P109": [1.41, 1.69, 1.33], "As89": [-1.48, 1.57, -1.55], "P105": [-1.52, -1.84, 1.42], "In113": [-2.68, 0.06, 2.53], "In115": [2.78, 0.01, 2.61], "Ga99": [2.77, -2.79, -0.16], "Ga85": [0.09, -2.8, -2.81], "Ga83": [2.78, -0.12, -2.85], "Ga118": [0.0, 2.91, 2.74], "Ga81": [-2.8, 0.0, -2.88], "Ga117": [-0.02, -2.96, 2.73], "Ga100": [2.87, 2.87, -0.09], "Ga98": [-2.87, 2.88, -0.08], "Ga86": [0.04, 2.87, -2.92], "Ga97": [-2.89, -2.96, -0.05]}}, "change of HSE06's formation energy in a cell of twice the area, eV": -0.02, "higher_forms_without_the_electronic_search": {"HSE06": [{"eV_higher": 0.17, "net_spin_moment_mu_B": 0, "new_bonds_angstrom": {"As89–As193": 2.58, "As93–As193": 2.51, "P105–As193": 2.45}}], "r²SCAN": [{"eV_higher": 0.14, "net_spin_moment_mu_B": 0, "new_bonds_angstrom": {"As89–As193": 2.58, "As93–As193": 2.51, "P105–As193": 2.44}}, {"eV_higher": 0.18, "net_spin_moment_mu_B": 0, "new_bonds_angstrom": {"As89–As193": 2.51, "As93–As193": 2.57, "P109–As193": 2.44}}]}}], "to_add_to_HSE06's_formation_energies_eV": {"with Ga from GaAs that is in equilibrium with the element As": -0.93, "with As from GaAs that is in equilibrium with the element Ga": 0.93}, "agreement_of_the_functionals": {"formation_energies_of_one_sign": "5 of 5"}, "run_times": ["r²SCAN relaxation in our DFT code (192 atoms): 93 s on 16 vCPUs (AMD EPYC).", "search of the defect's forms with the learned potential PET-MAD, 2 runs (192 atoms): 82 to 121 s each on 16 vCPUs (AMD EPYC, Intel Xeon).", "r²SCAN single point with a search for lower states in our DFT code (192 atoms): 129 s on 32 vCPUs (AMD EPYC).", "r²SCAN rough single points on the proposed forms in our DFT code, 4 runs (192 atoms): 221 to 495 s each on 16 vCPUs (AMD EPYC 9755, Intel Xeon 6975P-C, Intel Xeon Platinum 8259CL).", "r²SCAN relaxation in our DFT code, 27 runs (192 atoms): 12 to 33 s each on one H100.", "relaxations with a learned potential, and not DFT, 10 runs (192 atoms): 5 to 9 s each on one shared H100.", "r²SCAN single point with a search for lower states in our DFT code, 5 runs (192 atoms): 14 to 18 s each on one H100.", "HSE06 relaxation in our DFT code (192 atoms): 200 s on 32 vCPUs (AMD EPYC).", "HSE06 single point with a search for lower states in our DFT code (192 atoms): 57 s on one H200.", "HSE06 relaxation in our DFT code, 13 runs (192 to 384 atoms): 17 to 117 s each on one H100.", "HSE06 single point with a search for lower states in our DFT code, 11 runs (192 atoms): 49 to 57 s each on one H100.", "HISS single point with a search for lower states in our DFT code, 5 runs (192 atoms): 63 to 67 s each on one H100.", "HISS single point with a search for lower states in our DFT code (192 atoms): 77 s on one H200.", "TASK single point with a search for lower states in our DFT code, 5 runs (192 atoms): 14 to 19 s each on one H100.", "TASK single point with a search for lower states in our DFT code (192 atoms): 100 s on 32 vCPUs (AMD EPYC)."]}